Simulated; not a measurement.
{"formula": "HfZr2IrAu2Al3", "space_group": "Amm2", "property": "electric field gradients and quadrupole couplings", "method": {"name": "r²SCAN", "program": "dft", "known_error": "These runs use's own PAW data, which differ from the ground state's."}, "notes": ["The gradients are for atoms at rest. Vzz is the tensor's principal value of largest size. A coupling is the size of eQVzz/h, for the isotope's tabulated quadrupole moment Q (Stone, IAEA, INDC(NDS)-0833, 2021). A site's number counts its element's sites in the structure's order.", "Spin–orbit coupling is left out, which can move the gradients at and beside Hf, Ir and Au. In our tests it moved some heavy elements' by next to nothing, and Bi's in Bi₂Se₃ by over half."], "caution": "Some of these results are doubtful; see the notes after them.", "values": {"sites": {"Hf": {"Vzz_1e21_V_per_m2": -10.9, "asymmetry": 0.35, "isotope": "177Hf", "quadrupole_coupling_size_MHz": 886, "highest_NQR_line_MHz": 187}, "Zr": {"Vzz_1e21_V_per_m2": -4.66, "asymmetry": 0.58, "isotope": "91Zr", "quadrupole_coupling_size_MHz": 19.8, "highest_NQR_line_MHz": 5.63}, "Ir": {"Vzz_1e21_V_per_m2": -13.3, "asymmetry": 0.06, "isotope": "191Ir", "quadrupole_coupling_size_MHz": 263, "highest_NQR_line_MHz": 132}, "Au": {"Vzz_1e21_V_per_m2": -9.94, "asymmetry": 0.28, "Vzz_axis": "along a", "isotope": "197Au", "quadrupole_coupling_size_MHz": 131, "highest_NQR_line_MHz": 66.6}, "Al1": {"Vzz_1e21_V_per_m2": -1.16, "asymmetry": 0.38, "isotope": "27Al", "quadrupole_coupling_size_MHz": 4.11, "highest_NQR_line_MHz": 1.2}, "Al2": {"Vzz_1e21_V_per_m2": -1.43, "asymmetry": 0.05, "isotope": "27Al", "quadrupole_coupling_size_MHz": 5.09, "highest_NQR_line_MHz": 1.52}}}, "structure": {"cell": {"a": 4.117, "b": 11.634, "c": 6.768}, "sites": [["Hf", "2a", 0, 0, 0], ["Zr", "4d", 0, 0.2045, 0.3894], ["Ir", "2a", 0, 0, 0.5978], ["Au", "4e", 0.5, 0.1648, 0.093], ["Al", "2b", 0.5, 0, 0.3549], ["Al", "4e", 0.5, 0.1205, 0.7135]], "relaxed_in": "r²SCAN", "starting_structure": "a calculated one from the Open Quantum Materials Database"}, "ground_state": {"method": "r²SCAN", "program": "dft", "energy_above_hull_meV_per_atom": 0, "magnetic_order": "none"}, "notes_on_the_results": {"notes": ["By Löwdin's projections in the DFT code, Au's d orbitals hold 9.44 electrons, and dxy + dx²−y² − (dxz + dyz)/2 − dz² is +0.01, with z along the axis of Vzz. These counts move charge from anions to cations, so they compare only between sites with like neighbours, and to about 0.03 electron. A positive imbalance makes Vzz more positive, but uneven p orbitals, which aren't counted, often outweigh it.", "The gradient at Au is less sure than the known error says. Those of linear gold(I) were 11 to 38% too small, and those of square-planar gold(III) up to 1.9 mm/s off, most of all where the measured one is near zero.", "The gradient at Ir is less sure than the known error says.", "At Hf, Zr, Ir, Al1 and Al2, a coarser mesh of k-points may change the gradient by up to a quarter, or by 0.04 × 10²¹ V/m² where it is small."]}, "run_times": {"this_property": ["r²SCAN single point with electric field gradients (9 atoms, 2,448 k-points): 2.3 min on 4 vCPUs (Intel Xeon).", "r²SCAN single point with electric field gradients on a coarser k-mesh as a check (9 atoms, 1,152 k-points): 2.0 min on 4 vCPUs (Intel Xeon).", "r²SCAN single point (9 atoms, 540 k-points): 56 s on 4 vCPUs (AMD EPYC).", "Together these used 21 vCPU-minutes."]}}